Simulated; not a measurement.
{"formula": "CrSn(PO4)2", "space_group": "P2_1/m", "property": "refractive index and optical absorption", "method": {"name": "r²SCAN+U by independent particles, moved to HSE06's gap, without excitons, local fields, phonons or spin–orbit coupling", "program": "dft", "known_error": "We have no test on magnets, and in our tests on 54 other crystals with direct gaps over 1.2 eV, it missed the refractive index measured below the gap by 3% on average."}, "notes": ["The onsets share the error of HSE06's gap. In our tests on 44 magnetic insulators of 3d metals, HSE06 missed the measured gap, mostly an edge of absorption, by 0.7 eV on average, and was usually too wide.", "The remaining notes are on the crystal's structure and ground state.", "In our tests on oxides, the gap in r²SCAN with a U missed measured ones by 0.5 eV on average, and was about as often too wide as too narrow.", "r²SCAN+U can choose the wrong magnetic order, or give one to a crystal that really has none."], "caution": "Some of these results are doubtful; see the notes after them.", "values": {"refractive_index_at_long_wavelengths": 1.73, "electronic_permittivity": 2.98, "refractive_index_at_589_nm": 1.78, "refractive_index_at_589_nm_by_polarisation": {"at 30° from c": 1.74, "at 28° from a": 1.79, "along b": 1.82}, "birefringence_at_long_wavelengths": 0.018, "birefringence_at_589_nm": 0.081, "abbe_number": null, "onset_of_direct_absorption_at_1_per_μm_eV": 2.35, "onset_above_band_gap_eV": 0.52, "onset_of_direct_absorption_at_10_per_μm_eV": 6.37, "direct_absorption_at_589_nm_per_μm": 0.42, "efficiency_of_an_ideal_solar_cell_0.5_μm_thick_by_direct_absorption_percent": 13.7}, "structure": {"cell": {"a": 4.934, "b": 6.034, "c": 9.96, "beta": 91.54}, "sites": [["Cr", "2e", 0.0912, 0.25, 0.2181], ["Sn", "2e", 0.4387, 0.25, 0.7174], ["P", "2e", 0.6085, 0.25, 0.4087], ["P", "2e", 0.8823, 0.25, 0.904], ["O", "2e", 0.1834, 0.25, 0.8701], ["O", "2e", 0.3051, 0.25, 0.3895], ["O", "2e", 0.6856, 0.25, 0.5597], ["O", "2e", 0.8532, 0.25, 0.053], ["O", "4f", 0.2741, 0.5554, 0.1687], ["O", "4f", 0.2556, 0.5457, 0.6591]], "relaxed_in": "r²SCAN+U (U = 1 eV on Cr)", "starting_structure": "a calculated one from the Materials Project"}, "ground_state": {"method": "r²SCAN+U", "program": "dft", "energy_above_hull_meV_per_atom": 95, "magnetic_order": "antiferromagnetic"}, "notes_on_the_results": {"notes": ["Every transition is moved up by 1.21 eV, which makes the least direct gap 1.83 eV, as in HSE06. That is also its band gap.", "The transition across r²SCAN+U's least direct gap is forbidden or nearly so: its Kane energy 2|p|²/m is under 0.01 eV. No transition at that point up to 3.0 eV higher has a mean Kane energy of 1 eV.", "Direct absorption that is under 1 per μm, but can still matter in a thick piece, begins at the least direct gap of 1.83 eV.", "Some polarisation reaches 1 per μm at 2.12 eV, and at 3.22 eV all of them do, a spread of 1.10 eV. The first polarisation lies along b and the last at 21° from c, 90° apart.", "Up to 9 eV, the mean ε₂, smoothed, has peaks of 0.34 at 3.3 eV and 1.6 at 7.5 eV.", "Light of 589 nm lies above the direct gap, so the index there is the real part of a complex one, which we haven't tested and which can change fast with the wavelength. The mean index doesn't rise from 656 nm to 486, where it is 1.77 and 1.75, so it has no Abbe number.", "Sunlight (AM1.5G) offers 18.9 mA/cm² above the band gap of 1.83 eV, of which a film 500 nm thick on a mirror, with no reflection at its front, absorbs 9.8. With only the radiative loss of a perfect absorber with that gap, a film's efficiency would be 13.7%. That is as uncertain as the absorption near the edge.", "The shift exceeds the gap that it corrects, so the strength of the absorption near the edge is uncertain. Where that absorption is strong, the index is uncertain too, even at long wavelengths. In a magnet one shift for all transitions is crude, and those within an ion's own shell, which colour many such crystals, are missing."]}, "run_times": {"this_property": ["HSE06 single point with band energies (48 atoms, 18 k-points, bands at 7 k-points, spin-polarised): 2.5 min on 32 vCPUs (AMD EPYC).", "r²SCAN+U single point with independent-particle optics, 2 runs (48 atoms, 63 k-points, spin-polarised): 2.0 min (1 k-point for the optics, 80 empty bands) and 86 min (152 empty bands) on 16 vCPUs (AMD EPYC).", "Together these used 25 vCPU-hours."]}}